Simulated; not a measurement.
{"material": "amorphous Sn₀.₉Mg₀.₁O₁.₉ on GaN", "family": "amorphous insulators on GaN and silicon carbide", "design": {"channel": "GaN", "host": "Sn", "guest": "Mg", "share": 0.1, "nitrogen": 0}, "what": "one cell of amorphous Sn₀.₉Mg₀.₁O₁.₉", "formula": "Mg4Sn35O74", "method": "Quenched from the melt with the learned potential PET-MAD, which also gave the vibrations, and relaxed with its cell in r²SCAN (our DFT code). The gap with vibrations is from one snapshot, so its difference from the gap at rest is noisy. A gap is at Γ. It passes over one filled level for every 20 anions, and up to as many empty ones that are spread over fewer than ten atoms. The optical permittivity is from r²SCAN in VASP.", "check_against_measurements": {"summary": "Barriers for holes were compared with 18 photoemission values from three groups, mostly of simple oxides on GaN. A change of insulator within one group's values was 0.63 eV off, against 1.03 eV for predicting no change, but among the metal oxides alone it was hardly better than predicting no change. Barriers for electrons failed the same check (1.6 eV off, no better than no change), and oxynitrides, the interface's own dipole and the other properties are unchecked.", "properties": {"barrier for holes": {"bar": "missed, with an error in a change of 0.63 eV, where 0.5 was allowed and predicting no change gives 1.03", "least_change_taken_as_resolved": "0.65 eV"}}, "failed": {"barrier for electrons": "an error in a change of 1.63 eV, against a bar of 0.50 and 1.60 for predicting no change"}}, "known_limit": "Against 12 measured cases on GaN and SiC, ten of this method's conduction edges were within about 0.8 eV, as often high as low. MgO's was about 3 eV too low, and that of an oxide of Al and Ti 1.5 eV too high. So a change in the barrier for electrons between insulators was no better than predicting none.", "caveats": ["By our own rule, a cell is partly crystallised if its cations' strongest Bragg peak is over half a perfect crystal's. Glassy ones have 0.15 to 0.4 of it, and some lie between.", "The hybrid's gaps of these glasses can miss those of real films by about 2 eV either way. Silica's is 9.9 eV against a measured 8.9 (Afanas'ev and Stesmans, 2000), and MgO's barriers on GaN are 2.3 eV for holes and 0.1 for electrons, against a measured 1.2 and 2.8 (Supardan and colleagues, 2019)."], "quench_ps": 14.7, "partly_crystallised": false, "density_g_cm3": 6.092, "optical_permittivity_zz": 4.085, "gap_ev": {"r2scan": 1.541, "hse06": 2.553, "dielectric_dependent_pbe0": 3.234, "dielectric_dependent_pbe0_with_vibrations": 3.019}, "cations": {"Mg": {"anions_around": 5.0, "median_bond_angstrom": 2.092}, "Sn": {"anions_around": 5.771, "median_bond_angstrom": 2.074}}, "largest_force_left_ev_angstrom": 0.049, "structure_from_learned_potential": {"lattice_angstrom": [[11.428, 0.0, 0.0], [0.0, 11.428, 0.0], [0.0, 0.0, 11.428]], "sites_fractional": [["O", 0.6642, 0.2958, 0.0152], ["O", 0.2664, 0.1587, 0.5151], ["O", 0.5929, 0.5161, 0.4893], ["O", 0.9696, 0.946, 0.3522], ["Sn", 0.1934, 0.2397, 0.8959], ["Sn", 0.9783, 0.8442, 0.4977], ["Sn", 0.1892, 0.4476, 0.3562], ["Sn", 0.8617, 0.6462, 0.7668], ["O", 0.7977, 0.0615, 0.9848], ["O", 0.2736, 0.8085, 0.2921], ["O", 0.6766, 0.008, 0.7627], ["Sn", 0.6027, 0.812, 0.443], ["O", 0.4437, 0.0306, 0.8781], ["O", 0.2938, 0.328, 0.2897], ["O", 0.0221, 0.5771, 0.0943], ["Sn", 0.9549, 0.7314, 0.0338], ["Sn", 0.742, 0.4776, 0.5981], ["O", 0.4025, 0.1327, 0.2887], ["O", 0.3593, 0.3955, 0.6188], ["Sn", 0.251, 0.1649, 0.2092], ["O", 0.4857, 0.6423, 0.0836], ["Sn", 0.9982, 0.3588, 0.0973], ["O", 0.1663, 0.0375, 0.2894], ["Sn", 0.2052, 0.0205, 0.6417], ["O", 0.8456, 0.3335, 0.5468], ["O", 0.9942, 0.6449, 0.883], ["Sn", 0.9133, 0.3888, 0.3972], ["O", 0.5155, 0.1123, 0.6348], ["O", 0.5569, 0.9849, 0.4071], ["O", 0.0712, 0.743, 0.3828], ["O", 0.1103, 0.3844, 0.4972], ["O", 0.0135, 0.2324, 0.9429], ["O", 0.3197, 0.871, 0.0396], ["Sn", 0.425, 0.568, 0.5345], ["O", 0.7118, 0.6337, 0.667], ["O", 0.0927, 0.2295, 0.1873], ["O", 0.8873, 0.2264, 0.1464], ["O", 0.6263, 0.2215, 0.2441], ["O", 0.7369, 0.6088, 0.9027], ["Sn", 0.6697, 0.12, 0.3806], ["Sn", 0.3268, 0.6938, 0.7722], ["Sn", 0.4688, 0.2072, 0.9737], ["O", 0.8771, 0.4783, 0.7213], ["Sn", 0.171, 0.8874, 0.9302], ["O", 0.9498, 0.2053, 0.4056], ["O", 0.6303, 0.3612, 0.671], ["O", 0.2012, 0.7197, 0.8956], ["O", 0.0752, 0.1554, 0.6296], ["Sn", 0.9682, 0.1057, 0.2657], ["O", 0.2377, 0.8961, 0.7675], ["Sn", 0.1074, 0.8727, 0.2607], ["Sn", 0.6457, 0.7282, 0.1246], ["O", 0.8839, 0.4133, 0.9732], ["O", 0.4759, 0.5754, 0.7118], ["O", 0.7379, 0.1225, 0.5399], ["O", 0.5459, 0.4746, 0.9146], ["O", 0.7811, 0.0621, 0.2581], ["Sn", 0.152, 0.567, 0.9734], ["Mg", 0.7614, 0.9034, 0.9352], ["O", 0.7753, 0.802, 0.8039], ["Sn", 0.6789, 0.5241, 0.3231], ["Sn", 0.4102, 0.4891, 0.0278], ["O", 0.5336, 0.2335, 0.4415], ["Sn", 0.7255, 0.1646, 0.1114], ["O", 0.1532, 0.3936, 0.0117], ["O", 0.614, 0.8279, 0.9758], ["O", 0.5062, 0.8444, 0.1765], ["Sn", 0.6656, 0.1825, 0.7043], ["O", 0.0021, 0.998, 0.1352], ["O", 0.3127, 0.5437, 0.8832], ["O", 0.6566, 0.7053, 0.305], ["Sn", 0.3556, 0.7383, 0.1609], ["Sn", 0.7159, 0.4612, 0.991], ["O", 0.7824, 0.3871, 0.283], ["O", 0.0338, 0.4369, 0.2747], ["Mg", 0.2498, 0.756, 0.4625], ["O", 0.7086, 0.5612, 0.1383], ["O", 0.4435, 0.3335, 0.104], ["O", 0.7728, 0.8498, 0.4771], ["O", 0.8392, 0.2073, 0.7416], ["Sn", 0.9713, 0.0648, 0.9796], ["Sn", 0.4922, 0.9564, 0.7203], ["Sn", 0.4769, 0.3057, 0.283], ["Mg", 0.6099, 0.6882, 0.7969], ["Sn", 0.4839, 0.9329, 0.0179], ["Sn", 0.7714, 0.8881, 0.6527], ["O", 0.3686, 0.9569, 0.5841], ["O", 0.452, 0.728, 0.4577], ["O", 0.1364, 0.057, 0.9185], ["O", 0.5597, 0.0857, 0.0677], ["Sn", 0.2026, 0.2929, 0.6234], ["O", 0.3589, 0.3288, 0.8906], ["O", 0.1197, 0.3509, 0.7708], ["Sn", 0.9092, 0.1622, 0.5807], ["O", 0.463, 0.7966, 0.8064], ["O", 0.2969, 0.5694, 0.403], ["O", 0.8222, 0.5402, 0.447], ["O", 0.5968, 0.8473, 0.6213], ["Mg", 0.9395, 0.3432, 0.8121], ["O", 0.1102, 0.7973, 0.0987], ["O", 0.5173, 0.4718, 0.277], ["O", 0.9813, 0.887, 0.926], ["O", 0.1453, 0.896, 0.5344], ["Sn", 0.4745, 0.3975, 0.7607], ["O", 0.2749, 0.5798, 0.1157], ["O", 0.2651, 0.1645, 0.7455], ["Sn", 0.4239, 0.0954, 0.4779], ["O", 0.5493, 0.2416, 0.824], ["O", 0.9155, 0.9839, 0.6089], ["O", 0.2995, 0.1625, 0.0374], ["O", 0.9225, 0.7568, 0.6371], ["O", 0.2818, 0.6615, 0.6109], ["O", 0.8077, 0.7996, 0.0862]]}, "structure_after_r2scan": {"lattice_angstrom": [[11.637, 0.097, 0.066], [0.097, 11.097, 0.25], [0.066, 0.25, 11.482]], "sites_fractional": [["O", 0.6759, 0.2918, 0.9984], ["O", 0.2682, 0.1644, 0.5131], ["O", 0.5935, 0.5292, 0.4944], ["O", 0.9698, 0.9381, 0.353], ["Sn", 0.1932, 0.2387, 0.8934], ["Sn", 0.994, 0.8382, 0.5018], ["Sn", 0.1798, 0.4611, 0.3519], ["Sn", 0.8608, 0.65, 0.7815], ["O", 0.8031, 0.0563, 0.9961], ["O", 0.2726, 0.8109, 0.2842], ["O", 0.6562, 0.0091, 0.7741], ["Sn", 0.5919, 0.8262, 0.4233], ["O", 0.4339, 0.0285, 0.8832], ["O", 0.2805, 0.3424, 0.2736], ["O", 0.0364, 0.5624, 0.096], ["Sn", 0.9609, 0.7275, 0.0352], ["Sn", 0.7438, 0.4896, 0.6002], ["O", 0.3917, 0.1399, 0.2903], ["O", 0.36, 0.3965, 0.6132], ["Sn", 0.2414, 0.17, 0.2119], ["O", 0.4999, 0.6446, 0.0794], ["Sn", 0.9971, 0.3626, 0.09], ["O", 0.1647, 0.0343, 0.2921], ["Sn", 0.2122, 0.0214, 0.638], ["O", 0.8803, 0.3386, 0.5775], ["O", 0.9903, 0.6396, 0.8895], ["Sn", 0.9162, 0.3816, 0.414], ["O", 0.5122, 0.1255, 0.6344], ["O", 0.5642, 0.0099, 0.4021], ["O", 0.0848, 0.7362, 0.3877], ["O", 0.114, 0.3893, 0.4972], ["O", 0.0109, 0.2307, 0.9428], ["O", 0.3285, 0.8506, 0.0337], ["Sn", 0.422, 0.5689, 0.5295], ["O", 0.7102, 0.6512, 0.6759], ["O", 0.0823, 0.2324, 0.1898], ["O", 0.8746, 0.2471, 0.1578], ["O", 0.613, 0.2318, 0.2288], ["O", 0.7336, 0.625, 0.9192], ["Sn", 0.6765, 0.1679, 0.3827], ["Sn", 0.3232, 0.7099, 0.7653], ["Sn", 0.4593, 0.2001, 0.9681], ["O", 0.8517, 0.4795, 0.7402], ["Sn", 0.1804, 0.8834, 0.9368], ["O", 0.9505, 0.1966, 0.4143], ["O", 0.636, 0.3643, 0.6671], ["O", 0.1875, 0.7159, 0.8831], ["O", 0.0742, 0.1435, 0.6348], ["Sn", 0.9566, 0.1075, 0.2681], ["O", 0.249, 0.8948, 0.7712], ["Sn", 0.1061, 0.871, 0.2569], ["Sn", 0.6622, 0.7159, 0.1209], ["O", 0.8882, 0.4205, 0.9655], ["O", 0.4759, 0.5736, 0.7014], ["O", 0.7373, 0.1391, 0.5439], ["O", 0.556, 0.4859, 0.8989], ["O", 0.7776, 0.0741, 0.269], ["Sn", 0.1673, 0.5632, 0.9783], ["Mg", 0.7427, 0.9326, 0.9013], ["O", 0.8031, 0.8214, 0.7944], ["Sn", 0.6675, 0.5126, 0.3319], ["Sn", 0.4258, 0.4993, 0.0172], ["O", 0.5229, 0.2548, 0.434], ["Sn", 0.7225, 0.1629, 0.1121], ["O", 0.1562, 0.3854, 0.0046], ["O", 0.6286, 0.8354, 0.9847], ["O", 0.5054, 0.844, 0.1833], ["Sn", 0.6662, 0.1812, 0.7061], ["O", 0.0003, 0.9997, 0.1401], ["O", 0.3245, 0.5534, 0.8818], ["O", 0.6463, 0.6967, 0.297], ["Sn", 0.3691, 0.7294, 0.1732], ["Sn", 0.7225, 0.4583, 0.9888], ["O", 0.7515, 0.3433, 0.3607], ["O", 0.0209, 0.4435, 0.2866], ["Mg", 0.2557, 0.7598, 0.4557], ["O", 0.7138, 0.534, 0.1489], ["O", 0.4496, 0.3374, 0.0906], ["O", 0.7584, 0.8282, 0.4553], ["O", 0.838, 0.1852, 0.7516], ["Sn", 0.9731, 0.0581, 0.9784], ["Sn", 0.4941, 0.961, 0.7214], ["Sn", 0.4619, 0.3111, 0.2706], ["Mg", 0.5929, 0.6572, 0.8059], ["Sn", 0.4872, 0.927, 0.0221], ["Sn", 0.7639, 0.8455, 0.6263], ["O", 0.3732, 0.9592, 0.5853], ["O", 0.4459, 0.7367, 0.446], ["O", 0.143, 0.0561, 0.929], ["O", 0.5615, 0.0839, 0.0621], ["Sn", 0.2027, 0.2955, 0.6223], ["O", 0.3569, 0.3272, 0.8789], ["O", 0.1169, 0.3518, 0.7655], ["Sn", 0.9089, 0.1491, 0.5902], ["O", 0.4684, 0.7914, 0.8075], ["O", 0.2964, 0.5732, 0.3985], ["O", 0.8174, 0.5379, 0.441], ["O", 0.5916, 0.8614, 0.6071], ["Mg", 0.9364, 0.3356, 0.8057], ["O", 0.1121, 0.7908, 0.1001], ["O", 0.5064, 0.4791, 0.282], ["O", 0.994, 0.8856, 0.926], ["O", 0.1518, 0.8924, 0.5409], ["Sn", 0.4746, 0.3941, 0.752], ["O", 0.2887, 0.5771, 0.1131], ["O", 0.2643, 0.1629, 0.7438], ["Sn", 0.4297, 0.1049, 0.4777], ["O", 0.5506, 0.242, 0.8251], ["O", 0.9007, 0.9653, 0.595], ["O", 0.2968, 0.1645, 0.0435], ["O", 0.9186, 0.7257, 0.6176], ["O", 0.2841, 0.666, 0.6086], ["O", 0.8236, 0.7778, 0.1145]]}, "run_times": ["r²SCAN and HSE06 on the channel's crystal in our DFT code (4 atoms): 11 s on 16 vCPUs (Intel Xeon).", "melt, quench and vibrations of the glass with PET-MAD, 6 runs (113 atoms): 1,860 to 3,031 s each on 4 vCPUs (AMD EPYC).", "r²SCAN relaxation of the glass in our DFT code, 5 runs (113 atoms): 324 to 1,145 s each on 16 vCPUs (Intel Xeon).", "levels of the glass in our DFT code, once with HSE06 and twice with dielectric-dependent PBE0, 5 runs (113 atoms): 511 to 1,048 s each on 16 vCPUs (Intel Xeon).", "r²SCAN relaxation of the glass in our DFT code, with no result: 767 s on 16 vCPUs (Intel Xeon).", "melt and quench of the insulator on the channel with PET-MAD, 10 runs (293 atoms): 598 to 2,781 s each on 16 vCPUs (AMD EPYC, Intel Xeon).", "r²SCAN relaxation of the stack in our DFT code, 10 runs (383 atoms): 411 to 1,651 s each on 16 vCPUs (Intel Xeon)."]}